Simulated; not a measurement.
{"formula": "Cs2ZrP2", "space_group": "Ibam", "property": "spin–orbit splittings at the band edges", "method": {"name": "r²SCAN with spin–orbit coupling", "program": "dft", "known_error": "In our tests on 11 semiconductors with no atom heavier than tellurium, r²SCAN's split-off energies were typically 5% under the measured ones (in Carrier and Wei, arXiv:cond-mat/0403409), while its gaps are usually too narrow, and its spin splittings have had only one test against measurement (Sakano et al., arXiv:1205.3005)."}, "notes": ["The bands, and so the gap, were made self-consistent with spin–orbit coupling, with no atom moved.", "The crystal has an inversion, which with time reversal keeps every level twofold, so no band's spins are split.", "Coordinates of k are in the reciprocal axes of the conventional cell."], "caution": "The crystal's structure or ground state is in some doubt; see the notes after the results.", "values": {"r²SCAN_gap_without_the_coupling_eV": 0.98, "r²SCAN_gap_with_the_coupling_eV": 0.98, "valence_top_at": "zone-boundary point k = (0, 1, 0)", "conduction_bottom_at": "zone-boundary point k = (0, 1, 0)", "valence_spin_splitting_meV": 0, "valence_spin_splitting_coefficient_α_eV_Å": 0, "conduction_spin_splitting_meV": 0, "conduction_spin_splitting_coefficient_α_eV_Å": 0}, "structure": {"cell": {"a": 7.713, "b": 14.147, "c": 6.825}, "sites": [["Cs", "8j", 0.1361, 0.3449, 0], ["Zr", "4a", 0, 0, 0.25], ["P", "8j", 0.1734, 0.0931, 0]], "relaxed_in": "r²SCAN+rVV10", "starting_structure": "a guess, made by putting other elements into another crystal's structure, and relaxing or resizing it with learned potentials"}, "ground_state": {"method": "r²SCAN+rVV10", "program": "dft", "energy_above_hull_meV_per_atom": 15, "magnetic_order": "none"}, "notes_on_the_results": {"notes": ["Without the coupling, neither edge is a threefold level that lies clear of the other bands, so no split-off energy is given.", "The remaining notes are on the crystal's structure and ground state.", "At its size, the gap in r²SCAN+rVV10 is typically 20 to 40% too narrow, by our tests, and can be under half the real one."]}, "run_times": {"this_property": ["r²SCAN single point, 2 runs (10 atoms): 10 s (32 k-points) and 17 s (120 k-points) on 4 vCPUs (Intel Xeon).", "r²SCAN single point with band energies (10 atoms, 72 k-points, bands at 80 k-points): 5 s on 16 vCPUs (AMD EPYC).", "r²SCAN single point with band energies, 3 runs (10 atoms, 72 k-points): from 13 s to 14 s (both of those: bands at 10 k-points) on 4 vCPUs (Intel Xeon), summing to 41 s.", "r²SCAN+SOC single point with band energies (10 atoms, 48 k-points, with a search for the band edges over many further k-points): 6 s on 16 vCPUs (AMD EPYC).", "Together these used 7.5 vCPU-minutes."]}}